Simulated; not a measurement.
{"formula": "NiTi3S6", "space_group": "P-31c", "property": "band gap", "method": {"name": "HSE06, without phonons or spin–orbit coupling", "program": "dft", "known_error": "In our tests HSE06 and r²SCAN disagreed on which magnets are half-metals, as on Co₂MnSi and Co₂FeSi, and we have no test of one spin's gap against measurement."}, "notes": ["HSE06 exaggerates a metal's splitting of the spins, and can make a half-metal of one that really has no such gap, or no moments.", "The calculation keeps the crystal's symmetry, so it could miss a gap that needs orbitals or charges to order, or atoms to pair.", "The remaining notes are on the crystal's structure and ground state.", "Without a U, r²SCAN can turn an insulating sulfide or selenide with moments into a metal, as r²SCAN did GaV₄S₈ in our tests, though most such metals had no gap in HSE06 either.", "r²SCAN can give a metal moments that are too large, or that the real one lacks, and can choose the wrong order."], "caution": "Some of these results are doubtful; see the notes after them.", "values": {"band_gap_eV": 0.0, "gap_of_one_spin_eV": 1.13}, "measured": ["Measured on Ni0.3333TiS2 (alloy): band gap 0 eV (a metal, no gap)."], "structure": {"cell": {"a": 5.899, "c": 11.382}, "sites": [["Ni", "2c", "1/3", "2/3", 0.25], ["Ti", "2b", 0, 0, 0], ["Ti", "4f", "1/3", "2/3", 0.5069], ["S", "12i", 0.0063, 0.337, 0.1262]], "relaxed_in": "r²SCAN", "starting_structure": "a calculated one from the Materials Project"}, "ground_state": {"method": "r²SCAN", "program": "dft", "energy_above_hull_meV_per_atom": 0, "band_gap_eV": 0.0, "magnetic_order": "ferrimagnetic"}, "notes_on_the_results": {"notes": ["The bands touch, cross or nearly do, so any gap is under 0.05 eV.", "The band edges aren't followed once the gap has closed, so how far the bands overlap or have crossed is unknown.", "It is a half-metal in HSE06: the majority spin has a gap of 1.13 eV, with the Fermi level about 1.0 eV above the gap's lower edge.", "HSE06's state is the lower of two that were found with the d or f orbitals filled differently, by 1 meV per atom.", "In r²SCAN it isn't a half-metal."]}, "run_times": {"this_property": ["HSE06 single point with band energies (20 atoms, 48 k-points, bands at 10 k-points, spin-polarised): 12 min on 16 vCPUs (AMD EPYC).", "HSE06 single point with band energies (20 atoms, 48 k-points, bands at 10 k-points, spin-polarised): 11 min on 32 vCPUs (AMD EPYC).", "PBEsol+U single point, 6 runs (20 atoms, 12 k-points, spin-polarised): 22 s to 2.9 min each on 4 vCPUs (AMD EPYC), summing to 9.5 min.", "PBEsol+U search for the lowest filling of the orbitals (20 atoms, 12 k-points, spin-polarised, light settings): 10 min on 4 vCPUs (AMD EPYC).", "PBEsol+U single point, 2 runs (20 atoms, 12 k-points, spin-polarised): 15 to 67 s each on 4 vCPUs (AMD EPYC).", "Together these used 10 vCPU-hours."]}}